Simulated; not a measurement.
{"material": "amorphous SiO₂/largely crystalline HfO₂ with an oxide layer of 75% Ba and 25% V", "family": "dipole layers between amorphous silica and largely crystalline hafnia", "design": {"dopant": "V", "codopant": "Ba", "share": 75}, "added_cations_1e14_per_cm2": {"Ba": 5.44, "V": 1.81}, "method": "Learned potentials made this structure. NEP89 quenched the two films, and PET-MAD relaxed them, and then, with every mass set to 25 u, melted the middle of the stack at 5000 K, held it at 3200 K for 4.5 ps, cooled it to 1400 K in 9 ps and then to 100 K, and relaxed it. r²SCAN at 500 eV (PAW, Γ point, dipole correction) then relaxed it for up to 12 steps, towards 0.12 eV/Å. Atoms tagged 0 stayed where the potentials put them, and those tagged 2 moved as one body. The undoped stacks' and crystalline oxides' values were calculated beforehand in the DFT code, with the same PAW files. A threshold shift is the vacuum step of a blank, which is the same stack with a layer of HfO₂, less this stack's.", "check_against_measurements": "This method missed its check: for six elements, differences between mean shifts were 0.32 V off, where 0.25 was allowed and predicting no change gives 0.44. That supports a large change's direction, and not its size. The other quantities are unchecked. No measured shift was compared for Ba. No measured shift was compared for V.", "limits": "There is no silicon channel, gate metal or fixed charge, and the layer was put at the interface by hand. The potentials have no explicit long-range electrostatics. PET-MAD's energies favour large dipoles more than r²SCAN's do, so it probably exaggerates differences between layers. The slab's free faces can set its gap. The melt's height is fixed by an assumed volume for each oxide, which the added thickness mostly repeats.", "note": "This is one small glass. Its step scatters from glass to glass by 0.6 to 1.2 V, depending on the layer, so only the mean of many is a prediction. A state's shares are as the DFT code divides it among the atoms, and another division would give other shares.", "zero_of_the_shifts": "The blank only adds HfO₂ to HfO₂, which should shift nothing, yet its vacuum step lies 0.26 ± 0.05 V from that of the stack with no layer, for an unknown cause. So the zero of these shifts is unsure by about that much, and those from the blank were mostly more negative than the measured ones.", "threshold_shift_of_all_cells_V": {"mean": -1.229, "standard_error": 0.091, "cells": 128, "mean_from_the_stack_with_no_layer": -0.965}, "r2SCAN": {"vacuum_step_hafnia_less_silica_eV": -0.678, "slab_gap_eV": 2.88, "highest_filled_state_shares": {"O": 0.95, "Si": 0.0, "Hf": 0.05, "Ba": 0.0, "V": 0.0}, "lowest_empty_state_shares": {"O": 0.27, "Si": 0.0, "Hf": 0.03, "Ba": 0.01, "V": 0.69}, "threshold_shift_V": -1.146, "largest_force_left_eV_per_angstrom": 0.507, "dopants": {"Ba": {"effective_coordination_number": 6.01, "oxygen_bond_angstrom": 2.747, "share_of_its_oxygens_on_Si": 0.3, "share_of_its_oxygens_on_Hf": 0.7}, "V": {"effective_coordination_number": 3.88, "oxygen_bond_angstrom": 1.703, "share_of_its_oxygens_on_Si": 0.12, "share_of_its_oxygens_on_Hf": 0.5}}, "Si_O_Si_bridges": 44, "oxygens_on_one_Si": 8, "O_O_bonds": 0}, "structure_from_the_learned_potentials": {"cell_angstrom": [10.5, 10.5, 30.0], "elements": "O Si O O O O O O Si Si O O O Si O O O Si O O Si O O O Si Si O Si Si Si Si O O O O O O Si Si O Si O Si O O O O O Si Si O O O Si O O O Si O O Si O Si O O Si Si O O O O O Hf O O O Hf O O O O O O O O O Hf O Hf O O O O O O O Hf O O O O O Hf O Hf O O O Hf O Hf Hf Hf O O O Hf O Hf Hf O O O Hf Hf O Hf O Hf O O Hf O O O Hf O Hf Hf Hf O Hf O O Ba O O Ba O V O Ba Ba O O O O Ba O V O O Ba", "tags": "1100001100011111010100011011000110001000100101011100010010010101011010002121112222112222121221221112211112122222121211112112212221221111121221111111111111111111111", "positions_angstrom": [[9.4, 3.938, 12.546], [0.907, 0.96, 9.448], [7.84, 9.416, 5.838], [8.157, 5.403, 7.628], [1.144, 0.239, 6.085], [3.814, 4.537, 5.826], [6.354, 9.083, 10.658], [6.77, 1.006, 9.906], [5.002, 1.686, 6.36], [2.759, 5.348, 6.788], [5.724, 2.92, 5.615], [5.333, 2.14, 12.861], [4.351, 0.113, 9.693], [6.64, 9.726, 14.809], [8.423, 2.539, 15.183], [5.695, 7.2, 12.402], [7.448, 3.324, 9.136], [9.112, 5.158, 11.588], [1.737, 1.59, 8.207], [2.953, 0.808, 11.99], [8.158, 5.497, 6.0], [0.932, 2.723, 5.887], [3.029, 6.828, 6.207], [9.359, 4.908, 9.986], [10.351, 8.046, 11.877], [9.995, 9.21, 8.891], [9.933, 8.586, 10.385], [1.902, 2.108, 11.992], [6.322, 9.556, 6.404], [4.019, 7.942, 6.822], [8.679, 4.283, 8.678], [5.39, 5.846, 10.118], [9.964, 6.48, 11.995], [1.177, 5.092, 6.687], [6.14, 9.698, 8.022], [0.122, 8.522, 5.842], [1.211, 2.092, 13.404], [4.744, 5.787, 8.684], [5.435, 4.437, 6.069], [9.903, 0.354, 8.94], [5.967, 5.808, 11.608], [5.652, 0.36, 5.744], [0.051, 3.935, 6.465], [7.874, 6.036, 18.478], [9.838, 3.474, 7.86], [5.135, 3.06, 10.326], [8.956, 8.503, 7.878], [1.802, 10.229, 10.086], [3.238, 10.234, 10.811], [6.149, 2.388, 9.268], [4.578, 7.365, 8.259], [5.369, 8.294, 5.99], [9.338, 4.465, 5.511], [5.506, 8.762, 12.022], [8.583, 6.984, 5.6], [2.973, 9.179, 6.732], [0.866, 2.009, 10.699], [1.333, 9.26, 6.689], [5.412, 1.902, 7.906], [3.007, 3.319, 11.865], [9.041, 8.372, 6.256], [6.177, 9.653, 13.218], [1.845, 1.586, 6.587], [9.638, 8.916, 13.038], [5.596, 4.886, 7.631], [4.65, 3.2, 11.908], [5.91, 10.165, 9.531], [3.397, 1.702, 6.178], [3.964, 8.983, 11.538], [3.217, 5.222, 8.371], [0.969, 8.95, 8.245], [6.674, 5.241, 5.37], [6.276, 7.752, 24.203], [9.725, 7.713, 19.093], [10.232, 6.014, 24.577], [8.722, 5.848, 20.975], [2.4, 7.874, 17.363], [8.77, 2.537, 20.782], [2.174, 9.51, 24.624], [4.978, 9.501, 24.573], [2.492, 4.254, 22.8], [10.273, 4.265, 22.613], [8.078, 2.96, 17.66], [10.323, 0.376, 16.104], [2.174, 6.004, 24.618], [7.748, 0.755, 22.812], [6.274, 0.753, 24.2], [7.42, 9.506, 24.63], [8.352, 4.296, 19.633], [10.279, 0.757, 22.616], [6.093, 8.392, 19.227], [10.224, 2.517, 24.567], [2.498, 0.755, 22.809], [8.148, 10.38, 14.883], [5.029, 7.747, 22.615], [7.751, 7.76, 22.819], [4.571, 7.654, 20.416], [1.468, 9.512, 17.8], [5.725, 0.22, 15.712], [5.022, 4.251, 22.607], [2.168, 2.509, 24.619], [6.625, 8.378, 15.664], [9.945, 9.193, 15.036], [8.562, 9.486, 20.838], [8.589, 1.097, 16.775], [10.281, 7.771, 22.624], [2.511, 6.251, 14.224], [7.745, 4.261, 22.807], [3.612, 6.004, 23.09], [7.415, 2.506, 24.618], [8.863, 6.01, 23.103], [1.024, 4.258, 24.196], [9.795, 6.37, 17.595], [5.027, 0.748, 22.612], [10.106, 4.589, 18.718], [4.977, 5.997, 24.569], [8.068, 0.732, 19.966], [4.361, 0.129, 18.239], [7.916, 7.426, 19.97], [5.674, 9.409, 17.451], [4.973, 2.505, 24.566], [9.04, 5.1, 16.006], [6.328, 4.268, 15.822], [1.03, 7.76, 24.207], [1.025, 0.758, 24.201], [3.88, 2.752, 20.874], [3.614, 9.505, 23.095], [7.42, 6.002, 24.628], [8.858, 2.51, 23.093], [3.61, 5.843, 20.96], [10.23, 9.518, 24.587], [3.609, 2.505, 23.089], [3.77, 9.511, 20.979], [6.183, 0.958, 20.163], [2.12, 1.194, 19.563], [4.194, 0.813, 20.104], [4.265, 8.063, 16.785], [6.27, 4.254, 24.195], [1.179, 0.96, 17.802], [8.867, 9.51, 23.107], [2.499, 7.757, 22.812], [5.106, 4.46, 20.636], [2.993, 7.601, 19.205], [7.491, 10.447, 17.97], [8.02, 1.775, 12.645], [6.434, 3.744, 19.484], [1.459, 8.132, 12.232], [0.755, 4.12, 14.85], [9.432, 7.809, 16.185], [7.88, 3.857, 16.167], [7.523, 5.553, 11.654], [0.938, 9.093, 20.456], [5.177, 6.366, 15.022], [1.949, 2.19, 16.535], [1.261, 6.292, 17.084], [6.106, 6.264, 20.594], [5.131, 4.705, 12.425], [3.459, 0.98, 14.74], [1.448, 8.674, 15.076], [2.326, 7.851, 13.796], [3.808, 8.541, 13.982], [9.748, 1.129, 18.529], [1.248, 3.615, 20.398]]}, "structure_after_r2SCAN": {"cell_angstrom": [10.5, 10.5, 30.0], "elements": "O Si O O O O O O Si Si O O O Si O O O Si O O Si O O O Si Si O Si Si Si Si O O O O O O Si Si O Si O Si O O O O O Si Si O O O Si O O O Si O O Si O Si O O Si Si O O O O O Hf O O O Hf O O O O O O O O O Hf O Hf O O O O O O O Hf O O O O O Hf O Hf O O O Hf O Hf Hf Hf O O O Hf O Hf Hf O O O Hf Hf O Hf O Hf O O Hf O O O Hf O Hf Hf Hf O Hf O O Ba O O Ba O V O Ba Ba O O O O Ba O V O O Ba", "tags": "1100001100011111010100011011000110001000100101011100010010010101011010002121112222112222121221221112211112122222121211112112212221221111121221111111111111111111111", "positions_angstrom": [[9.146, 3.852, 12.523], [0.882, 0.993, 9.452], [7.84, 9.416, 5.838], [8.157, 5.403, 7.628], [1.144, 0.239, 6.085], [3.814, 4.537, 5.826], [6.2, 9.028, 10.652], [6.714, 0.975, 9.904], [5.002, 1.686, 6.36], [2.759, 5.348, 6.788], [5.724, 2.92, 5.615], [5.394, 2.03, 12.711], [4.275, 0.111, 9.739], [5.994, 9.635, 14.768], [7.644, 2.333, 14.993], [5.546, 7.131, 12.423], [7.448, 3.324, 9.136], [8.941, 5.099, 11.576], [1.737, 1.59, 8.207], [2.836, 0.743, 12.042], [8.158, 5.497, 6.0], [0.932, 2.723, 5.887], [3.029, 6.828, 6.207], [9.345, 4.897, 9.997], [10.086, 8.022, 11.855], [9.995, 9.21, 8.891], [9.786, 8.563, 10.35], [1.867, 2.1, 12.02], [6.322, 9.556, 6.404], [4.019, 7.942, 6.822], [8.679, 4.283, 8.678], [5.225, 5.838, 10.165], [9.67, 6.47, 12.071], [1.177, 5.092, 6.687], [6.14, 9.698, 8.022], [0.122, 8.522, 5.842], [1.132, 2.189, 13.403], [4.744, 5.787, 8.684], [5.435, 4.437, 6.069], [9.903, 0.354, 8.94], [5.831, 5.747, 11.633], [5.652, 0.36, 5.744], [0.051, 3.935, 6.465], [6.696, 5.93, 18.149], [9.838, 3.474, 7.86], [5.126, 3.09, 10.279], [8.956, 8.503, 7.878], [1.714, 10.235, 10.082], [3.126, 10.207, 10.836], [6.149, 2.387, 9.262], [4.578, 7.365, 8.259], [5.369, 8.294, 5.99], [9.338, 4.465, 5.511], [5.258, 8.646, 11.942], [8.583, 6.984, 5.6], [2.973, 9.179, 6.732], [0.849, 2.043, 10.696], [1.333, 9.26, 6.689], [5.412, 1.902, 7.906], [3.023, 3.237, 11.854], [9.041, 8.372, 6.256], [5.701, 9.592, 13.168], [1.845, 1.586, 6.587], [9.36, 8.982, 12.95], [5.596, 4.886, 7.631], [4.65, 3.128, 11.864], [5.822, 10.144, 9.533], [3.397, 1.702, 6.178], [3.737, 8.834, 11.429], [3.217, 5.222, 8.371], [0.969, 8.95, 8.245], [6.674, 5.241, 5.37], [5.021, 7.572, 23.882], [8.552, 7.559, 18.798], [8.977, 5.834, 24.256], [7.483, 5.675, 20.664], [1.422, 7.604, 17.048], [7.583, 2.412, 20.457], [0.919, 9.33, 24.303], [3.724, 9.321, 24.252], [1.238, 4.075, 22.479], [9.018, 4.086, 22.292], [7.015, 2.72, 17.426], [9.615, 0.439, 15.82], [0.92, 5.824, 24.297], [6.493, 0.576, 22.491], [5.019, 0.573, 23.879], [6.165, 9.326, 24.309], [7.108, 4.166, 19.305], [9.024, 0.577, 22.296], [4.972, 8.33, 19.053], [8.97, 2.337, 24.246], [1.243, 0.575, 22.488], [7.544, 10.121, 14.865], [3.774, 7.567, 22.294], [6.496, 7.58, 22.498], [3.391, 7.48, 20.127], [0.376, 9.231, 17.338], [5.125, 0.225, 15.604], [3.767, 4.072, 22.286], [0.913, 2.329, 24.298], [5.789, 8.342, 15.682], [9.451, 9.08, 14.989], [7.401, 9.29, 20.572], [7.78, 0.901, 16.61], [9.026, 7.591, 22.303], [2.05, 5.927, 14.189], [6.49, 4.081, 22.486], [2.358, 5.824, 22.769], [6.161, 2.326, 24.297], [7.608, 5.83, 22.782], [-0.23, 4.078, 23.876], [8.685, 6.219, 17.32], [3.773, 0.568, 22.291], [8.898, 4.441, 18.43], [3.723, 5.817, 24.248], [6.958, 0.549, 19.721], [3.268, 0.099, 17.879], [6.747, 7.286, 19.694], [4.679, 9.315, 17.28], [3.718, 2.325, 24.245], [7.744, 4.973, 15.749], [5.207, 3.688, 15.523], [-0.224, 7.58, 23.886], [-0.23, 0.579, 23.88], [2.674, 2.551, 20.55], [2.359, 9.325, 22.774], [6.166, 5.823, 24.307], [7.603, 2.33, 22.772], [2.407, 5.672, 20.65], [8.975, 9.338, 24.267], [2.354, 2.326, 22.768], [2.616, 9.332, 20.675], [5.08, 0.772, 19.867], [1.025, 0.814, 19.395], [3.081, 0.629, 19.851], [3.38, 7.851, 16.716], [5.016, 4.074, 23.874], [0.366, 0.75, 17.529], [7.612, 9.33, 22.786], [1.244, 7.578, 22.491], [3.858, 4.281, 20.306], [1.79, 7.456, 18.96], [6.616, 10.276, 17.82], [7.896, 1.428, 12.519], [5.191, 3.606, 19.113], [1.194, 8.017, 12.153], [-0.029, 3.983, 14.835], [8.624, 7.621, 15.839], [6.837, 3.549, 15.899], [7.372, 5.501, 11.517], [-0.222, 8.909, 20.13], [4.708, 6.195, 15.046], [1.189, 2.235, 16.608], [0.189, 6.049, 16.869], [4.901, 6.078, 20.24], [5.058, 4.624, 12.468], [3.226, 1.761, 15.097], [0.873, 8.309, 14.927], [1.913, 7.535, 13.72], [3.384, 8.191, 13.907], [8.927, 0.98, 18.298], [-0.079, 3.213, 20.086]]}, "run_times": ["melt and quench of 2 cells with the learned potential PET-MAD, 64 runs (163 atoms): 2,195 to 5,053 s each on 4 vCPUs (AMD EPYC, Intel Xeon).", "r²SCAN relaxation, 128 runs (163 atoms): 127 to 901 s each on 16 vCPUs (AMD EPYC, Intel Xeon).", "HSE06 single point, 4 runs (163 atoms): 440 to 866 s each on 16 vCPUs (AMD EPYC, Intel Xeon)."]}